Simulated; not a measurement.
{"formula": "La2NiSn6", "space_group": "Amm2", "property": "relaxed structure and formation energy", "method": {"name": "r²SCAN", "program": "dft", "known_error": "On alloys and other crystals with few anions or none in our tests, it missed measured formation enthalpies by 0.05 eV per atom and volumes by 1.5% on average. Its competing phases and elements may have used any of our builds. Put on one zero, their energies agreed within 0.13 meV per atom in nine of ten, but about one magnetic run in fifty ended in another state."}, "notes": ["A learned potential took the relaxation's first steps, and DFT finished it. No distortion of lower symmetry was looked for, except any that an order of spins or orbitals brings, so the crystal may be unstable against one.", "The values with spin–orbit coupling rest on a further run, with no atom moved. All the others leave it out.", "The hull is built from a list of measured and predicted phases of these elements, in the same method. Most of those were relaxed by a learned potential and then loosely by DFT, which in a few left the potential's cell as it was.", "In our tests the cohesive energies of 22 transition metals missed by 0.4 eV per atom on average, and a compound carries its elements' errors in proportion.", "The states at the Fermi level are averaged over about 0.1 eV.", "A label such as La1 counts that element's sites, in the structure's order.", "The formation energy is relative to double hcp La, ferromagnetic fcc Ni and grey Sn.", "r²SCAN puts grey tin, the reference for Sn, about 0.1 eV per atom too far below white tin, the metal (against the real difference in Mehl et al., arXiv:2010.07168). So a metal's formation energy can be about 0.1 eV too high for each Sn atom, as our fit to measured intermetallics also finds, with a wide scatter. That changes its energy above the hull only where elemental Sn is a competing phase."], "values": {"formation_energy_eV_per_atom": -0.576, "energy_above_hull_meV_per_atom": 0, "cohesive_energy_eV_per_atom": 4.14, "band_gap_eV": 0.0, "states_at_fermi_level_per_eV_per_atom": 0.29, "unenhanced_sommerfeld_coefficient_mJ_per_K2_per_mol_of_atoms": 0.69, "density_g_per_cm3": 7.25, "volume_Å3_per_atom": 26.69, "magnetic_order": "none", "formation_energy_with_spin_orbit_eV_per_atom": -0.577, "band_gap_with_spin_orbit_eV": 0.0, "states_at_fermi_level_with_spin_orbit_per_eV_per_atom": 0.29, "dimensions_of_bonding": 3, "is_polar": true, "nearest_neighbours_Å": {"Ni–Sn": 2.49, "Sn–Sn": 2.86, "La–Sn": 3.32}, "neighbours": {"La1": "10 Sn at 3.36 to 3.71 Å and 4 Ni at 3.45 Å", "La2": "10 Sn at 3.32 to 3.60 Å", "Ni": "5 Sn (1 at 2.49, 2 at 2.56 and 2 at 2.58 Å) and 4 La at 3.45 Å", "Sn1 and Sn3": "2 Ni at 2.56 to 2.58 Å (121 to 122° apart), 5 Sn at 2.86 to 3.17 Å and 2 La at 3.45 to 3.46 Å", "Sn2 and Sn4": "5 Sn at 2.86 to 3.17 Å and 2 La at 3.37 to 3.38 Å", "Sn5": "1 Ni at 2.49 Å, 2 Sn at 2.89 Å and 6 La (4 at 3.36 and 2 at 3.60 Å)", "Sn6": "2 Sn at 2.89 Å (101° apart) and 6 La (4 at 3.32 and 2 at 3.71 Å)"}, "lowest_mixture_of_other_formulas": [{"formula": "LaNiSn3", "space_group": "Cmmm", "share_of_atoms": 0.556, "formation_energy_eV_per_atom": -0.586, "structure_is_from": "OQMD"}, {"formula": "La2Sn5", "space_group": "Cmmm", "share_of_atoms": 0.389, "formation_energy_eV_per_atom": -0.641, "structure_is_from": "the Materials Project"}, {"formula": "Sn", "share_of_atoms": 0.056}], "energy_above_that_mixture_meV_per_atom": -1}, "structure": {"cell": {"a": 4.496, "b": 4.467, "c": 23.916}, "sites": [["La", "2a", 0, 0, 0], ["La", "2a", 0, 0, 0.3355], ["Ni", "2b", 0.5, 0, 0.5575], ["Sn", "2a", 0, 0, 0.61], ["Sn", "2a", 0, 0, 0.7297], ["Sn", "2b", 0.5, 0, 0.1099], ["Sn", "2b", 0.5, 0, 0.2302], ["Sn", "2b", 0.5, 0, 0.4532], ["Sn", "2b", 0.5, 0, 0.8767]], "relaxed_in": "r²SCAN", "before_relaxation": {"source": "a calculated one from the Alexandria database", "space_group": "Amm2", "cell": {"a": 4.522, "b": 4.506, "c": 23.871}, "sites": [["La", "2a", 0, 0, 0], ["La", "2a", 0, 0, 0.3374], ["Ni", "2b", 0.5, 0, 0.5576], ["Sn", "2a", 0, 0, 0.6111], ["Sn", "2a", 0, 0, 0.7324], ["Sn", "2b", 0.5, 0, 0.1111], ["Sn", "2b", 0.5, 0, 0.2328], ["Sn", "2b", 0.5, 0, 0.4526], ["Sn", "2b", 0.5, 0, 0.8746]]}}, "notes_on_the_results": {"notes": ["Another structure of this formula, one built by analogy in space group Cmmm, lies 24 meV per atom above the crystal.", "The relaxed crystal is itself among the listed phases, one from Alexandria.", "No lower state came from starting with parallel or opposed spins.", "Its electrons could fill whole bands, but these overlap the next by at least 1.70 eV."]}, "run_times": {"relaxation_and_ground_state": ["The learned potential PET-OMat, first guess at the structure, which DFT may not use (9 atoms): 10 s on 4 vCPUs (AMD EPYC).", "r²SCAN single point, 11 runs: from 13 s (9 atoms, 40 k-points, spin-polarised) to 72 s (18 atoms, 120 k-points, spin-polarised, light settings) on 4 vCPUs, summing to 7.0 min.", "r²SCAN relaxation, 2 runs (9 atoms): 27 s (160 k-points, 6 steps) and 45 s (432 k-points, 4 steps) on 4 vCPUs.", "r²SCAN single point with band energies (9 atoms, 243 k-points, bands at 177 k-points): 91 s on 4 vCPUs (Intel Xeon Platinum 8259CL).", "r²SCAN single point with density of states (9 atoms, 100 k-points, 800-point k-mesh for the density of states): 28 s on 4 vCPUs (AMD EPYC 9R45).", "r²SCAN+SOC single point with density of states (9 atoms, 100 k-points, 800-point k-mesh for the density of states): 2.0 min on 4 vCPUs (AMD EPYC 9R45).", "Together these used 49 vCPU-minutes."]}}